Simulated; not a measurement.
{"formula": "Sr8As5I", "space_group": "I-4", "property": "refractive index and optical absorption", "method": {"name": "r²SCAN+rVV10 by independent particles, moved to HSE06's gap, without excitons, local fields, phonons or spin–orbit coupling", "program": "dft", "known_error": "In our tests on 54 crystals with direct gaps over 1.2 eV, it missed the refractive index measured below the gap by 3% on average, while Abbe numbers were about a quarter too high, and absorption near the edge was often only half the measured."}, "notes": ["If p, d or f levels of I form a band edge, spin–orbit coupling mixes them, which can brighten a weak or forbidden transition, though not one that parity forbids.", "The onsets share the error of HSE06's gap. In our tests on 150 semiconductors to which it gave 1 to 4 eV, HSE06 missed the measured gap by 0.3 eV on average, and was up to about 1 eV too narrow in ionic ones.", "The remaining notes are on the crystal's structure and ground state.", "The gap in r²SCAN+rVV10 is typically 20 to 30% too narrow, by our tests."], "caution": "Some of these results are doubtful; see the notes after them.", "structure": {"cell": {"a": 9.55, "c": 9.457}, "sites": [["Sr", "8g", 0.0681, 0.3085, 0.931], ["Sr", "8g", 0.0768, 0.1634, 0.309], ["As", "2a", 0, 0, 0], ["As", "8g", 0.1339, 0.2472, 0.6202], ["I", "2c", 0, 0.5, 0.25]], "relaxed_in": "r²SCAN+rVV10", "starting_structure": "a calculated one, made by putting other elements into a structure from the Materials Project or the Crystallography Open Database and relaxing it with the learned potential PET-OMat"}, "values": {"refractive_index_at_long_wavelengths": 2.76, "electronic_permittivity": 7.62, "refractive_index_at_589_nm": 3.42, "refractive_index_at_589_nm_by_polarisation": {"across c": 3.4, "along c": 3.48}, "birefringence_at_long_wavelengths": 0.027, "birefringence_at_589_nm": 0.081, "abbe_number": null, "onset_of_direct_absorption_at_1_per_μm_eV": 2.17, "onset_above_band_gap_eV": 0.04, "onset_of_direct_absorption_at_10_per_μm_eV": 2.43, "direct_absorption_at_589_nm_per_μm": 0, "efficiency_of_an_ideal_solar_cell_0.5_μm_thick_by_direct_absorption_percent": 18.9}, "ground_state": {"method": "r²SCAN+rVV10", "program": "dft", "energy_above_hull_meV_per_atom": 0, "magnetic_order": "none"}, "notes_on_the_results": {"notes": ["Every transition is moved up by 0.22 eV, which makes the least direct gap 2.13 eV, as in HSE06. That is also its band gap.", "The transition across r²SCAN+rVV10's least direct gap, at Γ, is weak: its Kane energy 2|p|²/m is 0.03 eV, as a mean over polarisations (0.04 across c and 0.00 along c). That is summed over the 2 transitions within about 0.03 eV of the lowest. The first transition at that point whose mean Kane energy is 1 eV or more lies 0.08 eV higher.", "The polarisations' onsets lie close together: their spread, from where one reaches 1 per μm to where all do, is 0.02 eV.", "Up to 9 eV, the mean ε₂, smoothed by 0.1 eV, has peaks of 13 at 3.0 eV, 8.6 at 4.9 eV and 3.5 at 8.2 eV.", "The mean index rises by 0.7403 from 656 to 486 nm, for an Abbe number of 3.3, which doesn't count, since the crystal absorbs at or near those wavelengths.", "Sunlight (AM1.5G) offers 11.9 mA/cm² above the band gap of 2.13 eV, of which a film 500 nm thick on a mirror, with no reflection at its front, absorbs 11.2. With only the radiative loss of a perfect absorber with that gap, a film's efficiency would be 18.9%.", "Spin–orbit coupling, which is left out, narrows the least direct gap by 0.09 eV, and may move the onsets by as much. The absorption at 589 nm could then be much stronger."]}, "run_times": {"this_property": ["HSE06 single point with band energies (14 atoms, 3×3×3 k-mesh, bands at 5 k-points): 36 s on 16 vCPUs (Intel Xeon).", "r²SCAN+rVV10 single point with independent-particle optics (14 atoms, 45 k-points, 202 bands, k·p interpolation between the k-points): 2.4 min on 4 vCPUs (Intel Xeon).", "r²SCAN+rVV10 single point with independent-particle optics (14 atoms, 45 k-points, 1 k-point for the optics, 67 empty bands): 84 s on 4 vCPUs (Intel Xeon).", "Together these used 25 vCPU-minutes."]}}